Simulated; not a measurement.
{"formula": "SrAlCr2O8", "space_group": "Cm", "property": "plasma frequency and Fermi velocity", "method": {"name": "r²SCAN+U (U = 1 eV on Cr)", "program": "The DFT code and BoltzTraP2 26.3.1", "known_error": "In our tests on 28 metals, its plasma frequencies missed the measured ones by 13% in the median and were mostly too high, most of all in the magnets Fe and FeSn, at 1.7 and 2.6 times the measured."}, "notes": ["BoltzTraP2 interpolated the bands from 922 irreducible k-points. The sums over the Fermi surface are at 300 K, without spin–orbit coupling. The plasma frequency is Drude's, unscreened. All electrons are taken to have one mean free path λ, which isn't calculated. Correlations that make electrons heavier are left out.", "These figures depend on the U, and this method can leave a real Mott insulator metallic.", "These are the figures of the magnetic order that is given, and can change much with that order.", "The remaining notes are on the crystal's structure and ground state.", "r²SCAN+U can choose the wrong magnetic order, or give one to a crystal that really has none."], "caution": "The crystal's structure or ground state is in some doubt; see the notes after the results.", "structure": {"cell": {"a": 9.202, "b": 5.311, "c": 6.693, "beta": 90.02}, "sites": [["Sr", "2a", 0, 0, 0], ["Al", "2a", 0.0142, 0, 0.5014], ["Cr", "2a", 0.3467, 0, 0.2511], ["Cr", "2a", 0.6795, 0, 0.7507], ["O", "2a", 0.1725, 0, 0.3227], ["O", "2a", 0.3566, 0, 0.0085], ["O", "2a", 0.691, 0, 0.9936], ["O", "2a", 0.8511, 0, 0.6684], ["O", "4b", 0.0909, 0.2403, 0.6772], ["O", "4b", 0.4316, 0.2599, 0.3296]], "relaxed_in": "r²SCAN+U (U = 1 eV on Cr)", "starting_structure": "a calculated one from the Alexandria database"}, "values": {"plasma_frequency_eV": 0.69, "rms_fermi_velocity_1e5_m_per_s": 0.79, "resistivity_times_mean_free_path_1e-16_ohm_m2": 87.1, "lowest_plasma_frequency_eV": 0.29, "highest_plasma_frequency_eV": 0.94, "resistivity_times_mean_free_path_along_best_axis_1e-16_ohm_m2": 49.3, "resistivity_times_mean_free_path_along_worst_axis_1e-16_ohm_m2": 371, "spin_polarisation_of_current_percent": 100}, "ground_state": {"method": "r²SCAN+U", "program": "dft", "energy_above_hull_meV_per_atom": 98, "magnetic_order": "ferromagnetic"}, "notes_on_the_results": {"notes": ["The plasma frequency is 0.94 eV along b, 0.69 at 2° from a and 0.29 at 2° from the normal to the ab plane, with a root mean square of 0.69.", "The resistivity times λ is 49.3 × 10⁻¹⁶ Ω m² along b, 87.0 along a and 371 along c, with a harmonic mean of 87.1.", "The mean plasma frequency is 0.69 eV for the majority spin and 0.00 eV for the minority spin, which add in squares. In these sums the two spins have 0.40 and 0.00 states per eV and atom. With one relaxation time, the current's spin polarisation is 100%, in favour of the majority spin.", "The remaining notes are on the crystal's structure and ground state.", "The crystal's relaxation began in space group P-3m1 with 12 atoms in the primitive cell, and didn't keep that symmetry.", "The ground state's Fermi level lies about 0.2 eV above a gap of about 1.9 eV, with 1 electron between them for every 12 atoms.", "The crystal comes out as a metal with its U, which suits insulators: a U favours moments, and an order of charges or orbitals that would open a gap can be missed."]}, "run_times": {"this_property": ["r²SCAN+U single point with band energies, 5 runs (12 atoms, 576 k-points, spin-polarised): from 28 s (bands at 348 k-points) to 71 s (bands at 922 k-points) on 16 vCPUs (AMD EPYC), summing to 4.1 min.", "BoltzTraP2, band interpolation and Boltzmann transport, 3 runs (12 atoms, 4 bands): from 2 s (134 irreducible k-points) to 6 s (922 irreducible k-points) on 4 vCPUs (AMD EPYC), summing to 11 s.", "Together these used 67 vCPU-minutes."]}}